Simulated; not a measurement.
{"formula": "Zr4CoP", "space_group": "P4/mcc", "property": "surface energy and work function", "of": {"face": "(0 0 1)", "termination": "half a plane of CoP, with 4 Zr at 1.37 Å beneath it as cut"}, "method": {"name": "r²SCAN on a slab", "program": "dft", "known_error": "In our r²SCAN tests on four faces of Fe and Ni, work functions were 0.25 to 1.0 eV too low, and Fe's mean surface energy matched measurement; other magnets' are untested."}, "notes": ["The slab was started in the crystal's magnetic order, and no other was tried at the face.", "The surface stress is rough: in our test on one face of a metal, it went from 0.8 to 1.9 N/m with the mesh and the thickness.", "The cut leaves half of one plane on each side, and a face that ends in a whole plane can have very different values.", "The slab is bare and stoichiometric. A learned potential (PET-OMat) chose its cut and starting positions, from which r²SCAN relaxed it. A reconstruction may have been missed, and no other thickness was tried.", "The remaining notes are on the crystal's structure and ground state.", "r²SCAN puts the magnetic metals Cr, Fe and Co too low in energy beside many of their compounds, so one that has been made can seem unstable, most of all where that element is among its competing phases."], "caution": "Some of these results are doubtful; see the notes after them.", "structure": {"cell": {"a": 6.387, "c": 5.46}, "sites": [["Zr", "8m", 0.1592, 0.3307, 0], ["Co", "2a", 0, 0, 0.25], ["P", "2c", 0.5, 0.5, 0.25]], "relaxed_in": "r²SCAN", "starting_structure": "a calculated one from the Materials Project", "slab": {"atoms": 48, "thickness_A": 10.9, "surface_cell": {"a": 6.39, "b": 12.77, "gamma": 90.0}}}, "values": {"surface_energy_J_per_m2": 1.79, "work_function_eV": 4.06, "tensile_surface_stress_averaged_over_directions_N_per_m": 0.8, "outer_atoms_move_out_from_slab_middle_A": {"Co": -0.17, "P": -0.34}}, "ground_state": {"method": "r²SCAN", "program": "dft", "energy_above_hull_meV_per_atom": 117, "magnetic_order": "ferrimagnetic", "kind_of_order_is_decided_in_this_method": false}, "notes_on_the_results": {"notes": ["Those differ slightly, which adds to the error of any difference between the runs, and can by itself fail a check.", "The cut breaks 29.4 Zr–Zr (3.14 to 3.48 Å), 9.8 Zr–Co (2.71 Å), 9.8 Zr–P (2.79 Å), 2.5 Co–Co (2.73 Å) and 2.5 P–P (2.73 Å) bonds per nm², for the two new faces together.", "Another cut of this face gives 1.81 J/m², as the mean of its two sides.", "The remaining notes are on the crystal's structure and ground state.", "The magnetic order is undecided, since the lowest states are too close to rank with confidence. DFT often gives a metal weak moments that the real one lacks, so this one's may not be real."]}, "run_times": {"this_property": ["The learned potential PET-OMat, first guess at the structure, which DFT may not use (12 atoms): 11 s on 4 vCPUs (Intel Xeon).", "The learned potential PET-OMat, screening and relaxations of candidate slabs, 4 runs (at most 96 atoms): from 34 s (1 face) to 2.2 min (13 faces) on 16 vCPUs, summing to 4.6 min.", "r²SCAN relaxation in a fixed cell, 6 runs (spin-polarised, cell with vacuum): from 1.7 min (24 atoms, 42 k-points, 6 steps) to 15 min (48 atoms, 18 k-points, 10 steps) on 16 vCPUs, summing to 38 min.", "r²SCAN single point, 14 runs: from 32 s (12 atoms, 990 k-points) to 6.5 min (36 atoms, 63 k-points, spin-polarised, cell with vacuum) on 16 vCPUs, summing to 28 min.", "r²SCAN relaxation in a fixed cell, with its SCF unconverged (24 atoms, 36 k-points, spin-polarised, cell with vacuum): 5.0 min on 16 vCPUs (AMD EPYC).", "r²SCAN relaxation in a fixed cell (24 atoms, 36 k-points, spin-polarised, cell with vacuum, 6 steps): 28 min on 16 vCPUs (AMD EPYC).", "Together these used 28 vCPU-hours.", "These runs were for 5 cuts of its faces together."]}}